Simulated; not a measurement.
{"formula": "Mn4Ga2CN", "space_group": "P-3m1", "property": "altermagnetism and spin splitting", "method": {"name": "r²SCAN", "program": "dft", "known_error": "Its classing of a given order agreed with a second analysis for all 137 antiferromagnets in our tests, so it is as sure as the calculated order and structure."}, "notes": ["The remaining notes are on the crystal's structure and ground state.", "r²SCAN can give a metal moments that are too large, or that the real one lacks, and can choose the wrong order.", "r²SCAN's large moments on Mn made several metals' volumes over 5% too large in our tests."], "structure": {"cell": {"a": 2.954, "c": 12.454}, "sites": [["Mn", "2d", "1/3", "2/3", 0.0839], ["Mn", "2d", "1/3", "2/3", 0.4125], ["Ga", "2d", "1/3", "2/3", 0.7523], ["C", "1a", 0, 0, 0], ["N", "1b", 0, 0, 0.5]], "relaxed_in": "r²SCAN", "starting_structure": "a calculated one from the Open Quantum Materials Database"}, "values": {"is_altermagnet": false, "largest_spin_moment_within_a_sphere_μB": 3.09}, "ground_state": {"method": "r²SCAN", "program": "dft", "energy_above_hull_meV_per_atom": 41, "magnetic_order": "antiferromagnetic"}, "notes_on_the_results": {"notes": ["In the calculated order, spins are parallel out to 2.70 Å, and opposed in all of the Mn2–Mn2 pairs at 2.77 Å and in none of the Mn1–Mn1 pairs at 2.95 Å. An element's sites are numbered as they come in the structure. The real crystal's pattern can be another.", "It isn't an altermagnet, since a translation takes one spin's atoms to the other's, which makes the two spins' bands the same at every k-point. None of the orders that were searched is one."]}}